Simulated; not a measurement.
{"formula": "TiTa2B6", "space_group": "P6/mmm", "property": "optical response and colour of a metal", "method": {"name": "r²SCAN", "program": "dft", "known_error": "In our tests on 21 metals, its reflectance near 633 nm missed the measured one by 4 percentage points in the median, but by 19 to 28 in copper, TiN and AuAl₂, and in an earlier test by 38 in VN."}, "notes": ["The spectrum is that of independent particles, without local fields or spin–orbit coupling. The free electrons' damping isn't calculated, but taken as 0.1 eV. The transitions between bands are smeared by 0.1 eV, and their lifetimes, which would smooth peaks and dips, are left out.", "A reflectance is a flat surface's at normal incidence, and the colour is that of its mirror reflection in daylight. They and ε are means over polarisations. The film is free-standing and has that mean ε, and the sunlight is AM1.5G. The sphere is far smaller than the wavelength, and a value for a range is a mean over photon energy.", "The lowest plasmon is taken as the first energy at which ε₁ rises through zero with an ε₂ under 2, or under 5 if that zero is sharp. The strongest peak of energy loss can lie far higher. Over 8 eV ε₁ often grazes zero, so the plasmon can be many eV wide, and another zero could have counted. Its energy hasn't been tested against measurement."], "structure": {"cell": {"a": 5.323, "c": 3.268}, "sites": [["Ti", "1a", 0, 0, 0], ["Ta", "2c", "1/3", "2/3", 0], ["B", "6k", 0.3307, 0, 0.5]], "relaxed_in": "r²SCAN", "starting_structure": "a guess, made by putting other elements into a known structure and scaling its cell"}, "values": {"unscreened_plasma_energy_of_free_electrons_eV": 7.64, "least_unscreened_plasma_energy_over_polarisations_eV": 7.54, "polarisation_of_plasmon_and_onset": "none, as they are those of the mean ε", "lowest_plasmon_eV": 23.6, "interband_onset_eV": null, "reflectance_percent": {"450 nm": 47, "550 nm": 62, "633 nm": 65, "650 nm": 65}, "permittivity_at_633_nm": {"ε1": -10, "ε2": 17}, "interband_ε2": {"0.5 eV": 43, "0.75 eV": 35, "1 eV": 25, "1.25 eV": 21, "1.5 eV": 18, "2 eV": 16, "3 eV": 9.2, "5 eV": 9.4}, "plasmonic_quality_−ε1/ε2_at_633_nm": 0.6, "colour_CIELAB": {"L*": 82, "a*": -2, "b*": 14, "C*": 14}, "sunlight_absorbed_by_an_opaque_piece_percent": 31, "daylight_through_a_10_nm_film_percent": 30, "width_of_hyperbolic_range_eV": 0.0, "absorption_of_a_small_sphere_in_water_um2_per_um3": {"400 to 700 nm": 21, "700 to 1350 nm": 3.9}, "mean_interband_ε2_from_800_to_2500_nm": 27}, "ground_state": {"method": "r²SCAN", "program": "dft", "energy_above_hull_meV_per_atom": 19, "magnetic_order": "none"}, "notes_on_the_results": {"notes": ["The free electrons' plasma energy is 7.64 eV (7.5 across c and 7.8 along c). The mean ε₁ first rises through zero at 2.98 eV, but with an ε₂ of 9.4 that is too damped to count as a plasmon. The lowest zero that is sharp, or has little loss, is the plasmon at 23.60 eV.", "Up to 8 eV, the mean ε₂ of the transitions between bands has a local peak of 11 at 3.6 eV. It is already over 1 at 0.3 eV, the lowest energy that is looked at, so no onset is given. A clear window, in which it stays under 1 just above the plasmon, is looked for only where the plasmon lies under 5 eV.", "At 633 nm, depending on the polarisation, it reflects 63% across c and 69% along c, a contrast of 6 points.", "The absorption of a small sphere of it in water has no strong, clear peak between 0.5 and 5 eV. The sphere's plasmon needs ε₁ near −3.5 and a small ε₂.", "From 5.76 eV to 7.27 eV, ε₁ is negative for one polarisation and positive for another, and that is the widest of several such stretches. But to count as hyperbolic it has to be larger in size than ε₂ in both, and no such range is 0.05 eV wide. Within that stretch it comes nearest at 6.32 eV, where ε is 2.1 + 9.1i across c and −1.5 + 8.7i along c."]}, "run_times": {"this_property": ["r²SCAN single point with independent-particle optics (9 atoms, 832 k-points, 74 bands, k·p interpolation between the k-points): 38 s on 4 vCPUs (AMD EPYC)."]}}